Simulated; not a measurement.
{"formula": "ZrS2", "space_group": "I4/m", "property": "effective masses", "method": {"name": "r²SCAN+rVV10 without spin–orbit coupling or phonons, as the bare bands' conductivity masses, averaged over each edge's carriers at 300 K", "program": "The DFT code and BoltzTraP2 26.3.1", "known_error": "In our tests against HSE06 with spin–orbit coupling, r²SCAN's mean masses were 8% off for the electrons of 12 semiconductors and 13% off for the holes of nine, which were mostly too light."}, "notes": ["A carrier's mass is the harmonic mean over directions.", "The distance to the next band is the least at one k-point, among the states within 0.1 eV of the edge.", "Coordinates of k are in the reciprocal axes of the conventional cell.", "The remaining notes are on the crystal's structure and ground state.", "The gap in r²SCAN+rVV10 is typically 20 to 30% too narrow, by our tests."], "caution": "The crystal's structure or ground state is in some doubt; see the notes after the results.", "values": {"electron_mass_mₑ": 0.94, "electron_masses_by_direction_mₑ": {"in the ab plane": 5.7, "along c": 0.35}, "electron_density_of_states_mass_mₑ": 3.5, "effective_density_of_conduction_states_at_300_K_per_cm3": 1.7e+20, "conduction_bottom_at": "near k = (0.17, 0.67, 0)", "distance_to_the_next_conduction_band_eV": 0.0, "hole_mass_mₑ": 0.78, "hole_masses_by_direction_mₑ": {"in the ab plane": 0.69, "along c": 1.1}, "hole_density_of_states_mass_mₑ": 1.8, "effective_density_of_valence_states_at_300_K_per_cm3": 6.2e+19, "valence_top_at": "near k = (0.23, 0.42, 0)", "distance_to_the_next_valence_band_eV": 0.02}, "structure": {"cell": {"a": 13.18, "c": 3.705}, "sites": [["Zr", "8h", 0.1604, 0.3313, 0], ["S", "8h", 0.038, 0.6672, 0], ["S", "8h", 0.3027, 0.6488, 0]], "relaxed_in": "r²SCAN+rVV10", "starting_structure": "a calculated one from the Open Quantum Materials Database"}, "ground_state": {"method": "r²SCAN+rVV10", "program": "dft", "energy_above_hull_meV_per_atom": 65, "magnetic_order": "none"}, "notes_on_the_results": {"notes": ["The remaining notes are on the crystal's structure and ground state.", "The crystal lies 65 meV per atom above another structure of this formula, in space group P-3m1."]}, "run_times": {"this_property": ["r²SCAN+rVV10 single point with band energies, 6 runs (12 atoms, 48 k-points): from 7 s (bands at 34 k-points) to 18 s (bands at 320 k-points) on 16 vCPUs (AMD EPYC), summing to 77 s.", "r²SCAN+rVV10 single point with band energies (12 atoms, 48 k-points, bands at 2 k-points): 8 s on 4 vCPUs (AMD EPYC).", "BoltzTraP2, band interpolation and Boltzmann transport (12 atoms, 8 bands, 616 irreducible k-points): 20 s on 4 vCPUs (AMD EPYC).", "Together these used 22 vCPU-minutes."]}}